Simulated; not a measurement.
{"series": "On HfF₄(100), TiL₄ hands one L to one Hf atom, and leaves with one of the surface's halogen atoms", "what_changes": "the ligand L", "about": "These values are gathered from the members' own records, and the series may have further members that aren't given here. A pair of members is compared in the methods that have both. The methods disagree on it if two put it in opposite orders, each by more than any stated margin, and it's otherwise too close to tell if one is within that margin. Signs are counted likewise. A percentage is null where the mean size is within the margin. Agreement between methods doesn't show that they're right.", "quantities": [{"quantity": "the barrier from the lowest earlier minimum on the surface to the saddle, in eV", "methods_and_checks": ["A model of a step in thermal atomic layer etching. Materials and reagents are varied systematically, so this pair needn't be a known or workable etch. A star marks what is bound to the surface. Each gas is the one written molecule, though some would condense or form dimers, as those of Al and Ga do strongly. Plane-wave PAW DFT on slabs in the DFT code, with no zero-point terms. A learned potential proposed the structures, r²SCAN+rVV10 converged them, and any other method is a single point on those. This sort missed our check against the temperatures at which chlorosilanes begin to exchange Cl for F on fluoride powders, which tests only an order. Over 14 cases, the path's highest point over the free reagent in r²SCAN+rVV10 put 16 of 22 like pairs (73%) in the measured order, where the mark was 75% and chance gives 50%. No other reagent or sort of surface was tested. Si(CH₃)₄, which doesn't react, lay above SiCl₄ on 5 of the 5 fluorides that have both values, where the mark was 5 of 6. No single step's measured barrier was found. RPBE has no dispersion term, so can put a state that dispersion binds, as it does a large adsorbed molecule, far too high. The methods' agreement is therefore also counted without it. A search with twice the effort and another seed led DFT to a highest saddle or a product over 0.1 eV lower in 8 of 28 repeated cases (by up to 1.19 eV), and to another sort of outcome in 3. On bare oxides alone, it found a lower one in 4 of 7. "], "members": [{"member": "Cl", "note": "F* + TiCl₄ → Cl* + TiFCl₃. Ti goes to a terminal F of the same Hf atom. The Ti–F bond is already made at the path's start, and its forming may have a barrier. In r²SCAN+rVV10 this path's own products lie 0.6 eV above the saddle. Its own record lists a doubt. Its saddle is very loose, or another motion's.", "r²SCAN+rVV10": 0.44, "HSE06-D3(BJ)": 0.41, "rev-vdW-DF2": 0.35, "RPBE": 0.26, "ωB97M-V": 0.4}, {"member": "NMe₂", "note": "F* + Ti(NMe₂)₄ → NMe₂* + TiF(NMe₂)₃. NMe₂ is dimethylamide. Ti goes to a terminal F of the same Hf atom. The Ti–F bond is already made at the path's start, and its forming may have a barrier. In r²SCAN+rVV10 this path's own products lie 1.3 eV above the saddle. Its own record lists a doubt.", "r²SCAN+rVV10": 0.21, "HSE06-D3(BJ)": 0.16, "rev-vdW-DF2": 0.17, "RPBE": 0.07, "ωB97M-V": 0.23}], "agreement": {"margin": 0.03, "all methods but RPBE": {"on_each_member's_sign": {"agree": 2, "disagree": 0}, "on_each_pair's_order": {"agree": 1, "disagree": 0}}, "all methods": {"on_each_member's_sign": {"agree": 2, "disagree": 0}, "on_each_pair's_order": {"agree": 1, "disagree": 0}}, "HSE06-D3(BJ) against r²SCAN+rVV10": {"on_each_member's_sign": {"agree": 2, "disagree": 0}, "on_each_pair's_order": {"agree": 1, "disagree": 0}, "mean_difference": -0.04, "mean_absolute_difference_as_percent_of_the_mean_size": 12.3, "mean_absolute_difference_in_changes_between_members_as_percent_of_their_mean_size": 8.7}, "rev-vdW-DF2 against r²SCAN+rVV10": {"on_each_member's_sign": {"agree": 2, "disagree": 0}, "on_each_pair's_order": {"agree": 1, "disagree": 0}, "mean_difference": -0.065, "mean_absolute_difference_as_percent_of_the_mean_size": 20.0, "mean_absolute_difference_in_changes_between_members_as_percent_of_their_mean_size": 21.7}, "ωB97M-V against r²SCAN+rVV10": {"on_each_member's_sign": {"agree": 2, "disagree": 0}, "on_each_pair's_order": {"agree": 1, "disagree": 0}, "mean_difference": -0.01, "mean_absolute_difference_as_percent_of_the_mean_size": 9.2, "mean_absolute_difference_in_changes_between_members_as_percent_of_their_mean_size": 26.1}, "RPBE against r²SCAN+rVV10": {"on_each_member's_sign": {"agree": 2, "disagree": 0}, "on_each_pair's_order": {"agree": 1, "disagree": 0}, "mean_difference": -0.16, "mean_absolute_difference_as_percent_of_the_mean_size": 49.2, "mean_absolute_difference_in_changes_between_members_as_percent_of_their_mean_size": 17.4}}}, {"quantity": "the largest rise on the whole way from the reactants to the products, any desorption included, in eV", "methods_and_checks": ["A model of a step in thermal atomic layer etching. Materials and reagents are varied systematically, so this pair needn't be a known or workable etch. A star marks what is bound to the surface. Each gas is the one written molecule, though some would condense or form dimers, as those of Al and Ga do strongly. Plane-wave PAW DFT on slabs in the DFT code, with no zero-point terms. A learned potential proposed the structures, r²SCAN+rVV10 converged them, and any other method is a single point on those. This sort missed our check against the temperatures at which chlorosilanes begin to exchange Cl for F on fluoride powders, which tests only an order. Over 14 cases, the path's highest point over the free reagent in r²SCAN+rVV10 put 16 of 22 like pairs (73%) in the measured order, where the mark was 75% and chance gives 50%. No other reagent or sort of surface was tested. Si(CH₃)₄, which doesn't react, lay above SiCl₄ on 5 of the 5 fluorides that have both values, where the mark was 5 of 6. No single step's measured barrier was found. RPBE has no dispersion term, so can put a state that dispersion binds, as it does a large adsorbed molecule, far too high. The methods' agreement is therefore also counted without it. A search with twice the effort and another seed led DFT to a highest saddle or a product over 0.1 eV lower in 8 of 28 repeated cases (by up to 1.19 eV), and to another sort of outcome in 3. On bare oxides alone, it found a lower one in 4 of 7. "], "members": [{"member": "Cl", "note": "F* + TiCl₄ → Cl* + TiFCl₃. Ti goes to a terminal F of the same Hf atom. The Ti–F bond is already made at the path's start, and its forming may have a barrier. In r²SCAN+rVV10 this path's own products lie 0.6 eV above the saddle. Its own record lists a doubt.", "r²SCAN+rVV10": 1.07, "HSE06-D3(BJ)": 0.98, "rev-vdW-DF2": 0.64, "RPBE": 0.96, "ωB97M-V": 1.01}, {"member": "NMe₂", "note": "F* + Ti(NMe₂)₄ → NMe₂* + TiF(NMe₂)₃. NMe₂ is dimethylamide. Ti goes to a terminal F of the same Hf atom. The Ti–F bond is already made at the path's start, and its forming may have a barrier. In r²SCAN+rVV10 this path's own products lie 1.3 eV above the saddle. In r²SCAN+rVV10 it is the leaving molecule's desorption (with any later settling of the surface), after the exchange, from the most strongly bound state that a separate search found, into which no path was calculated. Along the path alone it's 1.50 eV. Its own record lists a doubt.", "r²SCAN+rVV10": 2.07, "HSE06-D3(BJ)": 1.92, "rev-vdW-DF2": 1.62, "RPBE": 0.56, "ωB97M-V": 2.05}], "agreement": {"margin": 0.03, "all methods but RPBE": {"on_each_member's_sign": {"agree": 2, "disagree": 0}, "on_each_pair's_order": {"agree": 1, "disagree": 0}}, "all methods": {"on_each_member's_sign": {"agree": 2, "disagree": 0}, "on_each_pair's_order": {"agree": 0, "disagree": 1}}, "HSE06-D3(BJ) against r²SCAN+rVV10": {"on_each_member's_sign": {"agree": 2, "disagree": 0}, "on_each_pair's_order": {"agree": 1, "disagree": 0}, "mean_difference": -0.12, "mean_absolute_difference_as_percent_of_the_mean_size": 7.6, "mean_absolute_difference_in_changes_between_members_as_percent_of_their_mean_size": 6.0}, "rev-vdW-DF2 against r²SCAN+rVV10": {"on_each_member's_sign": {"agree": 2, "disagree": 0}, "on_each_pair's_order": {"agree": 1, "disagree": 0}, "mean_difference": -0.44, "mean_absolute_difference_as_percent_of_the_mean_size": 28.0, "mean_absolute_difference_in_changes_between_members_as_percent_of_their_mean_size": 2.0}, "ωB97M-V against r²SCAN+rVV10": {"on_each_member's_sign": {"agree": 2, "disagree": 0}, "on_each_pair's_order": {"agree": 1, "disagree": 0}, "mean_difference": -0.04, "mean_absolute_difference_as_percent_of_the_mean_size": 2.5, "mean_absolute_difference_in_changes_between_members_as_percent_of_their_mean_size": 4.0}, "RPBE against r²SCAN+rVV10": {"on_each_member's_sign": {"agree": 2, "disagree": 0}, "on_each_pair's_order": {"agree": 0, "disagree": 1}, "mean_difference": -0.81, "mean_absolute_difference_as_percent_of_the_mean_size": 51.6, "mean_absolute_difference_in_changes_between_members_as_percent_of_their_mean_size": 140.0}}}, {"quantity": "the saddle's energy from the gas, in eV", "methods_and_checks": ["A model of a step in thermal atomic layer etching. Materials and reagents are varied systematically, so this pair needn't be a known or workable etch. A star marks what is bound to the surface. Each gas is the one written molecule, though some would condense or form dimers, as those of Al and Ga do strongly. Plane-wave PAW DFT on slabs in the DFT code, with no zero-point terms. A learned potential proposed the structures, r²SCAN+rVV10 converged them, and any other method is a single point on those. This sort missed our check against the temperatures at which chlorosilanes begin to exchange Cl for F on fluoride powders, which tests only an order. Over 14 cases, the path's highest point over the free reagent in r²SCAN+rVV10 put 16 of 22 like pairs (73%) in the measured order, where the mark was 75% and chance gives 50%. No other reagent or sort of surface was tested. Si(CH₃)₄, which doesn't react, lay above SiCl₄ on 5 of the 5 fluorides that have both values, where the mark was 5 of 6. No single step's measured barrier was found. RPBE has no dispersion term, so can put a state that dispersion binds, as it does a large adsorbed molecule, far too high. The methods' agreement is therefore also counted without it. A search with twice the effort and another seed led DFT to a highest saddle or a product over 0.1 eV lower in 8 of 28 repeated cases (by up to 1.19 eV), and to another sort of outcome in 3. On bare oxides alone, it found a lower one in 4 of 7. "], "members": [{"member": "Cl", "note": "F* + TiCl₄ → Cl* + TiFCl₃. Ti goes to a terminal F of the same Hf atom. The Ti–F bond is already made at the path's start, and its forming may have a barrier. In r²SCAN+rVV10 this path's own products lie 0.6 eV above the saddle. Its own record lists a doubt. Its saddle is very loose, or another motion's.", "r²SCAN+rVV10": -0.6, "HSE06-D3(BJ)": -0.57, "rev-vdW-DF2": -0.25, "RPBE": 0.96, "ωB97M-V": -0.63}, {"member": "NMe₂", "note": "F* + Ti(NMe₂)₄ → NMe₂* + TiF(NMe₂)₃. NMe₂ is dimethylamide. Ti goes to a terminal F of the same Hf atom. The Ti–F bond is already made at the path's start, and its forming may have a barrier. In r²SCAN+rVV10 this path's own products lie 1.3 eV above the saddle. Its own record lists a doubt.", "r²SCAN+rVV10": -1.85, "HSE06-D3(BJ)": -1.66, "rev-vdW-DF2": -1.38, "RPBE": 0.56, "ωB97M-V": -1.79}], "agreement": {"margin": 0.03, "all methods but RPBE": {"on_each_member's_sign": {"agree": 2, "disagree": 0}, "on_each_pair's_order": {"agree": 1, "disagree": 0}}, "all methods": {"on_each_member's_sign": {"agree": 0, "disagree": 2}, "on_each_pair's_order": {"agree": 1, "disagree": 0}}, "HSE06-D3(BJ) against r²SCAN+rVV10": {"on_each_member's_sign": {"agree": 2, "disagree": 0}, "on_each_pair's_order": {"agree": 1, "disagree": 0}, "mean_difference": 0.11, "mean_absolute_difference_as_percent_of_the_mean_size": 9.0, "mean_absolute_difference_in_changes_between_members_as_percent_of_their_mean_size": 12.8}, "rev-vdW-DF2 against r²SCAN+rVV10": {"on_each_member's_sign": {"agree": 2, "disagree": 0}, "on_each_pair's_order": {"agree": 1, "disagree": 0}, "mean_difference": 0.41, "mean_absolute_difference_as_percent_of_the_mean_size": 33.5, "mean_absolute_difference_in_changes_between_members_as_percent_of_their_mean_size": 9.6}, "ωB97M-V against r²SCAN+rVV10": {"on_each_member's_sign": {"agree": 2, "disagree": 0}, "on_each_pair's_order": {"agree": 1, "disagree": 0}, "mean_difference": 0.015, "mean_absolute_difference_as_percent_of_the_mean_size": 3.7, "mean_absolute_difference_in_changes_between_members_as_percent_of_their_mean_size": 7.2}, "RPBE against r²SCAN+rVV10": {"on_each_member's_sign": {"agree": 0, "disagree": 2}, "on_each_pair's_order": {"agree": 1, "disagree": 0}, "mean_difference": 1.99, "mean_absolute_difference_as_percent_of_the_mean_size": 162.0, "mean_absolute_difference_in_changes_between_members_as_percent_of_their_mean_size": 68.0}}}, {"quantity": "the adsorption energy, in eV", "methods_and_checks": ["A model of a step in thermal atomic layer etching. Materials and reagents are varied systematically, so this pair needn't be a known or workable etch. A star marks what is bound to the surface. Each gas is the one written molecule, though some would condense or form dimers, as those of Al and Ga do strongly. Plane-wave PAW DFT on slabs in the DFT code, with no zero-point terms. A learned potential proposed the structures, r²SCAN+rVV10 converged them, and any other method is a single point on those. This sort missed our check against the temperatures at which chlorosilanes begin to exchange Cl for F on fluoride powders, which tests only an order. Over 14 cases, the path's highest point over the free reagent in r²SCAN+rVV10 put 16 of 22 like pairs (73%) in the measured order, where the mark was 75% and chance gives 50%. No other reagent or sort of surface was tested. Si(CH₃)₄, which doesn't react, lay above SiCl₄ on 5 of the 5 fluorides that have both values, where the mark was 5 of 6. No single step's measured barrier was found. RPBE has no dispersion term, so can put a state that dispersion binds, as it does a large adsorbed molecule, far too high. The methods' agreement is therefore also counted without it. A search with twice the effort and another seed led DFT to a highest saddle or a product over 0.1 eV lower in 8 of 28 repeated cases (by up to 1.19 eV), and to another sort of outcome in 3. On bare oxides alone, it found a lower one in 4 of 7. "], "members": [{"member": "Cl", "note": "F* + TiCl₄ → Cl* + TiFCl₃. The gas is bound as an adduct, by its Ti to the surface's F. A ligand has all but passed to the surface. Its own record lists a doubt.", "r²SCAN+rVV10": -1.04, "HSE06-D3(BJ)": -0.97, "rev-vdW-DF2": -0.6, "RPBE": 0.7, "ωB97M-V": -1.02}, {"member": "NMe₂", "note": "F* + Ti(NMe₂)₄ → NMe₂* + TiF(NMe₂)₃. NMe₂ is dimethylamide. The gas is bound as an adduct, by its Ti to the surface's F. Its own record lists a doubt.", "r²SCAN+rVV10": -2.05, "HSE06-D3(BJ)": -1.83, "rev-vdW-DF2": -1.55, "RPBE": 0.49, "ωB97M-V": -2.02}], "agreement": {"margin": 0.03, "all methods but RPBE": {"on_each_member's_sign": {"agree": 2, "disagree": 0}, "on_each_pair's_order": {"agree": 1, "disagree": 0}}, "all methods": {"on_each_member's_sign": {"agree": 0, "disagree": 2}, "on_each_pair's_order": {"agree": 1, "disagree": 0}}, "HSE06-D3(BJ) against r²SCAN+rVV10": {"on_each_member's_sign": {"agree": 2, "disagree": 0}, "on_each_pair's_order": {"agree": 1, "disagree": 0}, "mean_difference": 0.145, "mean_absolute_difference_as_percent_of_the_mean_size": 9.4, "mean_absolute_difference_in_changes_between_members_as_percent_of_their_mean_size": 14.9}, "rev-vdW-DF2 against r²SCAN+rVV10": {"on_each_member's_sign": {"agree": 2, "disagree": 0}, "on_each_pair's_order": {"agree": 1, "disagree": 0}, "mean_difference": 0.47, "mean_absolute_difference_as_percent_of_the_mean_size": 30.4, "mean_absolute_difference_in_changes_between_members_as_percent_of_their_mean_size": 5.9}, "ωB97M-V against r²SCAN+rVV10": {"on_each_member's_sign": {"agree": 2, "disagree": 0}, "on_each_pair's_order": {"agree": 1, "disagree": 0}, "mean_difference": 0.025, "mean_absolute_difference_as_percent_of_the_mean_size": 1.6, "mean_absolute_difference_in_changes_between_members_as_percent_of_their_mean_size": 1.0}, "RPBE against r²SCAN+rVV10": {"on_each_member's_sign": {"agree": 0, "disagree": 2}, "on_each_pair's_order": {"agree": 1, "disagree": 0}, "mean_difference": 2.14, "mean_absolute_difference_as_percent_of_the_mean_size": 138.5, "mean_absolute_difference_in_changes_between_members_as_percent_of_their_mean_size": 79.2}}}, {"quantity": "the reaction energy, in eV", "methods_and_checks": ["A model of a step in thermal atomic layer etching. Materials and reagents are varied systematically, so this pair needn't be a known or workable etch. A star marks what is bound to the surface. Each gas is the one written molecule, though some would condense or form dimers, as those of Al and Ga do strongly. Plane-wave PAW DFT on slabs in the DFT code, with no zero-point terms. A learned potential proposed the structures, r²SCAN+rVV10 converged them, and any other method is a single point on those. This sort missed our check against the temperatures at which chlorosilanes begin to exchange Cl for F on fluoride powders, which tests only an order. Over 14 cases, the path's highest point over the free reagent in r²SCAN+rVV10 put 16 of 22 like pairs (73%) in the measured order, where the mark was 75% and chance gives 50%. No other reagent or sort of surface was tested. Si(CH₃)₄, which doesn't react, lay above SiCl₄ on 5 of the 5 fluorides that have both values, where the mark was 5 of 6. No single step's measured barrier was found. RPBE has no dispersion term, so can put a state that dispersion binds, as it does a large adsorbed molecule, far too high. The methods' agreement is therefore also counted without it. A search with twice the effort and another seed led DFT to a highest saddle or a product over 0.1 eV lower in 8 of 28 repeated cases (by up to 1.19 eV), and to another sort of outcome in 3. On bare oxides alone, it found a lower one in 4 of 7. "], "members": [{"member": "Cl", "note": "F* + TiCl₄ → Cl* + TiFCl₃. Its own record lists a doubt.", "r²SCAN+rVV10": 0.02, "HSE06-D3(BJ)": 0.01, "rev-vdW-DF2": 0.05, "RPBE": 0.11, "ωB97M-V": -0.02}, {"member": "NMe₂", "note": "F* + Ti(NMe₂)₄ → NMe₂* + TiF(NMe₂)₃. NMe₂ is dimethylamide. The surface after is in the lowest form that was found with the ligand on that atom, and not the path's own. Its own record lists a doubt.", "r²SCAN+rVV10": -0.61, "rev-vdW-DF2": -0.53, "RPBE": -0.27, "HSE06-D3(BJ)": -0.57, "ωB97M-V": -0.56}], "agreement": {"margin": 0.03, "all methods but RPBE": {"on_each_member's_sign": {"agree": 1, "disagree": 0, "too_close_to_tell": 1}, "on_each_pair's_order": {"agree": 1, "disagree": 0}}, "all methods": {"on_each_member's_sign": {"agree": 1, "disagree": 0, "too_close_to_tell": 1}, "on_each_pair's_order": {"agree": 1, "disagree": 0}}, "HSE06-D3(BJ) against r²SCAN+rVV10": {"on_each_member's_sign": {"agree": 1, "disagree": 0, "too_close_to_tell": 1}, "on_each_pair's_order": {"agree": 1, "disagree": 0}, "mean_difference": 0.015, "mean_absolute_difference_as_percent_of_the_mean_size": 7.9, "mean_absolute_difference_in_changes_between_members_as_percent_of_their_mean_size": 7.9}, "rev-vdW-DF2 against r²SCAN+rVV10": {"on_each_member's_sign": {"agree": 1, "disagree": 0, "too_close_to_tell": 1}, "on_each_pair's_order": {"agree": 1, "disagree": 0}, "mean_difference": 0.055, "mean_absolute_difference_as_percent_of_the_mean_size": 17.5, "mean_absolute_difference_in_changes_between_members_as_percent_of_their_mean_size": 7.9}, "ωB97M-V against r²SCAN+rVV10": {"on_each_member's_sign": {"agree": 1, "disagree": 0, "too_close_to_tell": 1}, "on_each_pair's_order": {"agree": 1, "disagree": 0}, "mean_difference": 0.005, "mean_absolute_difference_as_percent_of_the_mean_size": 14.3, "mean_absolute_difference_in_changes_between_members_as_percent_of_their_mean_size": 14.3}, "RPBE against r²SCAN+rVV10": {"on_each_member's_sign": {"agree": 1, "disagree": 0, "too_close_to_tell": 1}, "on_each_pair's_order": {"agree": 1, "disagree": 0}, "mean_difference": 0.215, "mean_absolute_difference_as_percent_of_the_mean_size": 68.3, "mean_absolute_difference_in_changes_between_members_as_percent_of_their_mean_size": 39.7}}}]}